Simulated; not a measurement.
{"formula": "BaIr2F12", "space_group": "P-1", "property": "electric field gradients and quadrupole couplings", "method": {"name": "r²SCAN+rVV10", "program": "dft", "known_error": "These runs use the DFT code's usual PAW data, as the ground state did."}, "notes": ["The gradients are for atoms at rest. Vzz is the tensor's principal value of largest size. A coupling is the size of eQVzz/h, for the isotope's tabulated quadrupole moment Q (Stone, IAEA, INDC(NDS)-0833, 2021). A site's number counts its element's sites in the structure's order.", "Spin–orbit coupling is left out, which can move the gradients at and beside Ir. In our tests it moved some heavy elements' by next to nothing, and Bi's in Bi₂Se₃ by over half.", "The gradients are those of the magnetic state, whose order, uneven filling of the orbitals or slight distortion can give a site a gradient or an asymmetry that the structure's symmetry forbids. Where it makes a site's atoms differ, the largest is given. An NQR line leaves out the hyperfine field of that order, which would split it.", "The gradient at Ir depends on how its open d shell is filled, which spin–orbit coupling, left out here, can change. In our tests on four salts of Fe with nearly degenerate d orbitals, the splittings were mostly 1.6 to 3 times too large.", "The remaining notes are on the crystal's structure and ground state.", "The ground state's two gaps alone don't show whether spin–orbit coupling has inverted the bands.", "Without a U, the gap in r²SCAN+rVV10 of a compound with moments on an open d shell can be several times too narrow.", "With spin–orbit coupling a gap in r²SCAN+rVV10 is usually too narrow, unless the bands are inverted, so it needn't be nearer the real one than the gap without.", "The magnetic orders were compared without spin–orbit coupling, which is strong on Ir, and can change which is lowest.", "r²SCAN+rVV10 can choose the wrong magnetic order, or give one to a crystal that really has none."], "caution": "The crystal's structure or ground state is in some doubt; see the notes after the results.", "structure": {"cell": {"a": 4.872, "b": 4.965, "c": 8.716, "alpha": 92.6, "beta": 102.25, "gamma": 97.04}, "sites": [["Ba", "1a", 0, 0, 0], ["Ir", "2i", 0.3129, 0.3954, 0.725], ["F", "2i", 0.0449, 0.8254, 0.3037], ["F", "2i", 0.1544, 0.6806, 0.623], ["F", "2i", 0.2247, 0.5363, 0.9135], ["F", "2i", 0.3315, 0.3725, 0.2247], ["F", "2i", 0.398, 0.239, 0.5513], ["F", "2i", 0.4619, 0.1108, 0.8519]], "relaxed_in": "r²SCAN+rVV10", "starting_structure": "a calculated one from the Open Quantum Materials Database"}, "values": {"sites": {"Ba": {"Vzz_1e21_V_per_m2": -4.53, "asymmetry": 0.77, "isotope": "137Ba", "quadrupole_coupling_size_MHz": 25.8, "highest_NQR_line_MHz": 14.1}, "Ir": {"Vzz_1e21_V_per_m2": 41.4, "asymmetry": 0.06, "Vzz_axis": "at 14° to its shortest bond (to F)", "isotope": "191Ir", "quadrupole_coupling_size_MHz": 816, "highest_NQR_line_MHz": 408}, "F1": {"Vzz_1e21_V_per_m2": 18.3, "asymmetry": 0.39}, "F2": {"Vzz_1e21_V_per_m2": 19.8, "asymmetry": 0.6}, "F3": {"Vzz_1e21_V_per_m2": 14.7, "asymmetry": 0.18}, "F4": {"Vzz_1e21_V_per_m2": 18.2, "asymmetry": 0.48}, "F5": {"Vzz_1e21_V_per_m2": 15.5, "asymmetry": 0.02}, "F6": {"Vzz_1e21_V_per_m2": 15.9, "asymmetry": 0.3}}}, "ground_state": {"method": "r²SCAN+rVV10", "program": "dft", "energy_above_hull_meV_per_atom": 0, "magnetic_order": "antiferromagnetic", "kind_of_order_is_decided_in_this_method": false}, "notes_on_the_results": {"notes": ["By Löwdin's projections in the DFT code, Ir's d orbitals hold 6.41 electrons, and dxy + dx²−y² − (dxz + dyz)/2 − dz² is +0.58, with z along the axis of Vzz. These counts move charge from anions to cations, so they compare only between sites with like neighbours, and to about 0.03 electron. A positive imbalance makes Vzz more positive, but uneven p orbitals, which aren't counted, often outweigh it.", "The gradient at Ir is less sure than the known error says.", "The remaining notes are on the crystal's structure and ground state.", "The crystal's relaxation began in space group P1 with 15 atoms in the primitive cell, and ended within 0.03 Å of the higher symmetry of space group P-1.", "The magnetic order is undecided, since the lowest states are too close to rank with confidence.", "The gap depends on the order: in r²SCAN+rVV10 and on the same k-points, another state, with a net moment of 4.0 μB per formula unit, has a gap that is 0.09 eV narrower.", "By the formula's charges, its Ir has four 5d electrons, and in an octahedron spin–orbit coupling usually leaves such an ion with no moment (J = 0). So the real crystal may well have no moments on Ir, and no order of them. In our tests K₂OsBr₆ and Ba₂YIrO₆ kept their moments even with the coupling, though both are really non-magnetic (Warzanowski et al., doi:10.1103/PhysRevB.108.125120, 2023; and Hammerath et al., arXiv:1707.06027, 2017)."]}, "run_times": {"this_property": ["r²SCAN+rVV10 single point with electric field gradients (15 atoms, 192 k-points, spin-polarised): 4.2 min on 4 vCPUs (Intel Xeon).", "r²SCAN+rVV10 single point (15 atoms, 192 k-points, spin-polarised): 94 s on 16 vCPUs (AMD EPYC).", "Together these used 42 vCPU-minutes."]}}